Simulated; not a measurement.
{"formula": "AlB2", "space_group": "P6/mmm", "property": "surface energy and work function", "of": {"face": "(1 0 -1 1)", "termination": "B, with Al at 0.34 Å beneath it as cut"}, "method": {"name": "r²SCAN on a slab", "program": "dft", "known_error": "In our r²SCAN tests, work functions were 0.2 eV too low on average and up to 0.7 (37 faces of 16 crystals), and five elements' mean surface energies within 21% of measurement; compounds' are untested."}, "notes": ["The surface stress is rough: in our test on one face of a metal, it went from 0.8 to 1.9 N/m with the mesh and the thickness.", "The cut breaks 48.0 Al–B (2.38 Å) and 8.0 B–B (1.73 Å) bonds per nm², for the two new faces together.", "The slab is bare and stoichiometric. A learned potential (PET-OMat) chose its cut and starting positions, from which r²SCAN relaxed it. A reconstruction may have been missed, and no other thickness was tried."], "values": {"surface_energy_J_per_m2": 1.53, "work_function_eV": 4.37, "tensile_surface_stress_averaged_over_directions_N_per_m": 3.4, "outer_atoms_move_out_from_slab_middle_A": {"B": -0.17}}, "structure": {"cell": {"a": 2.993, "c": 3.269}, "sites": [["Al", "1a", 0, 0, 0], ["B", "2d", "1/3", "2/3", 0.5]], "relaxed_in": "r²SCAN", "starting_structure": "a calculated one from the Materials Project", "slab": {"atoms": 24, "thickness_A": 16.2, "surface_cell": {"a": 2.99, "b": 4.43, "gamma": 70.3}}}, "ground_state": {"method": "r²SCAN", "program": "dft", "energy_above_hull_meV_per_atom": 18, "magnetic_order": "none"}, "run_times": {"this_property": ["The learned potential PET-OMat, screening and relaxations of candidate slabs, 3 runs (at most 112 atoms): from 21 s (1 face) to 96 s (12 faces) on 16 vCPUs (Intel Xeon), summing to 2.3 min.", "r²SCAN relaxation in a fixed cell, 4 runs (cell with vacuum): from 15 s (15 atoms, 169 k-points, 4 steps) to 1.7 min (36 atoms, 78 k-points, 6 steps) on 16 vCPUs (AMD EPYC), summing to 3.1 min.", "r²SCAN single point, 4 runs: from 1 s (3 atoms, 7,220 k-points) to 14 s (3 atoms, 11,552 k-points) on 4 vCPUs (AMD EPYC), summing to 31 s.", "r²SCAN single point, 4 runs: from 2 s (6 atoms, 4,180 k-points) to 29 s (36 atoms, 171 k-points, cell with vacuum) on 16 vCPUs (AMD EPYC), summing to 48 s.", "Together these used 1.7 vCPU-hours.", "These runs were for 4 cuts of its faces together."]}}